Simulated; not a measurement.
{"formula": "Cs3CeAc2Te6", "space_group": "C2/m", "property": "band gap", "method": {"name": "HSE06, without phonons or spin–orbit coupling", "program": "dft", "known_error": "We have no test on such magnets, and in our tests on 44 magnetic insulators of 3d metals HSE06 missed the measured gap by 0.7 eV on average."}, "notes": ["The least direct gap is taken within one spin.", "Spin–orbit coupling, which is left out, splits a partly filled f shell, and may change this gap markedly.", "Coordinates of k are in the reciprocal axes of the conventional cell.", "The remaining notes are on the crystal's structure and ground state.", "r²SCAN leaves the 4f electron of trivalent Ce at the Fermi level, which can make an insulator a metal. A partly filled 4f shell has several states in r²SCAN, and a calculation can end in one that is up to 0.1 eV per atom above the lowest.", "r²SCAN+rVV10 can choose the wrong magnetic order, or give one to a crystal that really has none."], "caution": "The crystal's structure or ground state is in some doubt; see the notes after the results.", "values": {"band_gap_eV": 2.39, "gap_type": "between opposite spins", "valence_top_at": "Γ", "conduction_bottom_at": "zone-boundary point k = (0, 1, 0)", "least_direct_gap_eV": 2.69, "least_direct_gap_at": "zone-boundary point k = (0, 1, 0)", "band_gap_with_spin_orbit_eV": null}, "structure": {"cell": {"a": 8.329, "b": 14.426, "c": 9.297, "beta": 107.39}, "sites": [["Cs", "2a", 0, 0, 0], ["Cs", "4g", 0, 0.3307, 0], ["Ce", "2d", 0, 0.5, 0.5], ["Ac", "4h", 0, 0.1664, 0.5], ["Te", "4i", 0.244, 0, 0.7029], ["Te", "8j", 0.2291, 0.338, 0.7017]], "relaxed_in": "r²SCAN+rVV10", "starting_structure": "a calculated one from the Alexandria database"}, "ground_state": {"method": "r²SCAN+rVV10", "program": "dft", "energy_above_hull_meV_per_atom": 3, "band_gap_eV": 1.09, "band_gap_with_spin_orbit_eV": 1.02, "magnetic_order": "ferromagnetic", "kind_of_order_is_decided_in_this_method": false}, "notes_on_the_results": {"notes": ["The valence top is in the minority spin, and the conduction bottom in the other.", "HSE06 with spin–orbit coupling isn't set up here for magnets. The change that the coupling makes in r²SCAN+rVV10 would leave a gap of 2.32 eV, but what it does to this partly filled shell there needn't hold in HSE06.", "The remaining notes are on the crystal's structure and ground state.", "The magnetic order is undecided, since the lowest states are too close to rank with confidence. The spins lie 8.3 Å or more apart and hardly couple, so they would be paramagnetic at all but the lowest temperatures."]}, "run_times": {"this_property": ["HSE06 single point with band energies, with its SCF unconverged, 2 runs (12 atoms, 8 k-points, bands at 4 k-points, spin-polarised): 79 s to 2.3 min each on 32 vCPUs (Intel Xeon).", "PBEsol+U single point, 2 runs (12 atoms, 5 k-points, spin-polarised): 25 s to 1.7 min each on 4 vCPUs (Intel Xeon).", "PBEsol+U search for the lowest filling of the orbitals (12 atoms, 5 k-points, spin-polarised, light settings): 63 s on 4 vCPUs (Intel Xeon).", "HSE06 single point with band energies (12 atoms, 8 k-points, bands at 4 k-points, spin-polarised): 4.6 min on 32 vCPUs (Intel Xeon).", "Together these used 4.6 vCPU-hours."]}}